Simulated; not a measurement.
{"formula": "Y2Ir4AlSn3", "space_group": "P-4m2", "property": "Mössbauer parameters", "of": {"nucleus": "193Ir"}, "method": {"name": "r²SCAN", "program": "dft", "known_error": "These runs use's own PAW data, which differ from the ground state's."}, "notes": ["Spin–orbit coupling is left out, which can move the gradients at and beside Ir and Sn. In our tests it moved some heavy elements' by next to nothing, and Bi's in Bi₂Se₃ by over half."], "values": {"sites": {"Ir1": {"isomer_shift_mm_per_s": -0.82, "quadrupole_splitting_mm_per_s": 1.59, "Vzz_1e21_V_per_m2": 10.3, "asymmetry": 0, "Vzz_axis": "along c"}, "Ir2": {"isomer_shift_mm_per_s": -0.81, "quadrupole_splitting_mm_per_s": 1.54, "Vzz_1e21_V_per_m2": 10.0, "asymmetry": 0, "Vzz_axis": "along c"}, "Ir3": {"isomer_shift_mm_per_s": 0.68, "quadrupole_splitting_mm_per_s": 1.33, "Vzz_1e21_V_per_m2": 8.28, "asymmetry": 0.51, "Vzz_axis": "at right angles to c"}}, "mean_isomer_shift_mm_per_s": -0.07}, "structure": {"cell": {"a": 4.286, "c": 11.014}, "sites": [["Y", "2g", 0, 0.5, 0.2503], ["Ir", "1a", 0, 0, 0], ["Ir", "1b", 0.5, 0.5, 0], ["Ir", "2g", 0, 0.5, 0.6326], ["Al", "1c", 0.5, 0.5, 0.5], ["Sn", "1d", 0, 0, 0.5], ["Sn", "2g", 0, 0.5, 0.8656]], "relaxed_in": "r²SCAN", "starting_structure": "a guess, made by putting other elements into a known structure and scaling its cell"}, "ground_state": {"method": "r²SCAN", "program": "dft", "energy_above_hull_meV_per_atom": 161, "magnetic_order": "none"}, "notes_on_the_results": {"notes": ["The parameters are for atoms at rest. Velocities are for the γ ray of 73 keV. The splitting has the sign of eQVzz, for the ground level's tabulated quadrupole moment Q of +751 mb (Stone, IAEA, INDC(NDS)-0833, 2021). A site's number counts its element's sites in the structure's order.", "By Löwdin's projections in the DFT code, Ir1's d orbitals hold 8.19 electrons, and dxy + dx²−y² − (dxz + dyz)/2 − dz² is −0.13, with z along the axis of Vzz; Ir2's d orbitals hold 8.19 electrons, and dxy + dx²−y² − (dxz + dyz)/2 − dz² is −0.12, with z along the axis of Vzz; Ir3's d orbitals hold 8.30 electrons, and dxy + dx²−y² − (dxz + dyz)/2 − dz² is −0.03, with z along the axis of Vzz. These counts move charge from anions to cations, so they compare only between sites with like neighbours, and to about 0.03 electron. A positive imbalance makes Vzz more positive, but uneven p orbitals, which aren't counted, often outweigh it.", "The isomer shift is against Ir metal, from the density at the nucleus by a straight line that is fitted to the measured shifts of 7 sites. So few sites make the known error itself unsure, and five of them are complex ions, which we calculated in salts of our own choice."]}, "run_times": {"this_property": ["r²SCAN single point with electric field gradients (10 atoms, 1,960 k-points): 2.6 min on 4 vCPUs (Intel Xeon).", "r²SCAN single point with electric field gradients on a coarser k-mesh as a check (10 atoms, 968 k-points): 1.7 min on 4 vCPUs (Intel Xeon).", "r²SCAN single point (10 atoms, 432 k-points): 41 s on 4 vCPUs (AMD EPYC).", "Together these used 20 vCPU-minutes."]}}